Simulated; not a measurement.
{"formula": "SbPoCl", "space_group": "P6_3mc", "property": "one free layer's structure and bands, and the energy to peel it off the crystal", "method": {"name": "r²SCAN+rVV10", "program": "dft", "known_error": "In our tests its exfoliation energies lay within the wide scatter of measurements for three crystals and 35% under the one measurement for a fourth, the gaps of 11 monolayers were on average a fifth narrower than tunnelling spectra give on a substrate (which itself narrows them), and the ionisation energies of three dichalcogenides were within 0.15 eV of the usual values on a substrate, so that with the narrow gaps their affinities came out 0.4 to 0.6 eV too large, while wide-gap BN's ionisation energy was 1.5 eV too small."}, "notes": ["A layer's two faces differ, and the crystal's layers all point one way, so the free layer's energy includes that of the field across it, which the crystal lacks.", "The layer is polar, so its ionisation energies and affinities are for its lower face and then its upper one, by the heights in its structure.", "The layer's values leave out spin–orbit coupling, which can narrow a gap by up to about 1 eV, and move its edges, where they have Sb or Po states.", "The layer was relaxed with about 14 Å of vacuum between its images, keeping its symmetry, and wasn't tested for distortions or unstable vibrations. Its cell is converged to about 0.3% by its stress, with any steps made between relaxations in fixed cells.", "The space group and the ground state are the bulk crystal's, as are the sizes of the errors in the later notes, though their warnings about the method hold for the layer too.", "The remaining notes are on the crystal's structure and ground state.", "Nearly all the compounds of Po from which the hull is built are copies of like elements' compounds, so a missing competing phase is likelier than usual.", "The ground state's two gaps alone don't show whether spin–orbit coupling has inverted the bands.", "Without spin–orbit coupling, the gap in r²SCAN+rVV10 of a compound of Pb, Bi or Po can be far wider than the real one, as it is in PbTe and Bi₂Te₃.", "With spin–orbit coupling a gap in r²SCAN+rVV10 is usually too narrow, unless the bands are inverted, so it needn't be nearer the real one than the gap without."], "caution": "Some of these results are doubtful; see the notes after them.", "structure": {"free_layer": {"layer_group_in_its_standard_setting": "p3m1", "cell": {"a": 4.219, "b": 4.219, "gamma": 120.0}, "columns": ["element", "x", "y", "height_Å"], "atoms": [["Sb", 0.6667, 0.3333, 0.131], ["Po", 0.3333, 0.6667, -1.679], ["Cl", 0.0, 0.0, 1.679]], "relaxed_in": "r²SCAN+rVV10"}, "bulk_crystal": {"cell": {"a": 4.219, "c": 12.374}, "sites": [["Sb", "2b", "1/3", "2/3", 0], ["Po", "2b", "1/3", "2/3", 0.3562], ["Cl", "2a", 0, 0, 0.1404]], "relaxed_in": "r²SCAN+rVV10", "starting_structure": "a calculated one, made by putting other elements into a structure from the Materials Project or the Crystallography Open Database, with its cell estimated from like compounds, by learned potentials and a fit to DFT's volumes"}}, "values": {"exfoliation_energy_meV_per_Å2": 24.3, "exfoliation_energy_meV_per_atom": 125, "layer_band_gap_eV": 1.6, "layer_gap_is_direct": false, "layer_least_direct_gap_eV": 1.77, "layer_valence_top_at": "a point 0.4 of the way from Γ to K", "layer_conduction_bottom_at": "Γ", "layer_ionisation_energy_eV": [5.28, 6.96], "layer_electron_affinity_eV": [3.68, 5.36], "layer_step_in_vacuum_level_eV": 1.68, "layer_magnetic_order": "none", "layer_thickness_between_outermost_nuclei_Å": 3.36, "layer_strain_when_freed_percent": 0.0, "layer_spacing_in_the_crystal_Å": 6.19, "shortest_contact_between_layers_Å": 3.61}, "ground_state": {"method": "r²SCAN+rVV10", "program": "dft", "energy_above_hull_meV_per_atom": 0, "magnetic_order": "none"}, "notes_on_the_results": {"notes": ["Where the edges lie is less sure than the gap, since other valleys may come close.", "The layer's gap in HSE06 isn't given, since that is set up only for a layer with a gap of its own whose two faces' vacuum levels differ by under 0.5 eV.", "In the DFT code's r²SCAN+rVV10, with no dipole correction, the layer's gap is 0.92 eV with spin–orbit coupling and 1.61 eV without. Without the dipole correction, the field of the layer's images can move both these results, so neither can be set against the 1.60 eV that it has with that correction.", "The gap with spin–orbit coupling isn't given as a value, since its run lacks a dipole correction.", "The shortest contact between the crystal's layers is Po–Cl, which may be partly a chemical bond, unlike those in the van der Waals crystals of our tests."]}, "run_times": {"this_property": ["r²SCAN+rVV10 single point, 7 runs: from 15 s (3 atoms, 36 k-points, cell with vacuum) to 36 s (6 atoms, 192 k-points) on 4 vCPUs, summing to 2.6 min.", "r²SCAN+rVV10 single point (6 atoms, 192 k-points): 10 s on 16 vCPUs (AMD EPYC).", "r²SCAN+rVV10 relaxation in a fixed cell, 2 runs (3 atoms, 64 k-points, cell with vacuum): 42 s (4 steps) and 46 s (3 steps) on 4 vCPUs (AMD EPYC).", "r²SCAN+rVV10 single point with band energies, 4 runs (3 atoms, 36 k-points, cell with vacuum): from 16 s (bands at 17 k-points) to 23 s (bands at 51 k-points) on 4 vCPUs (AMD EPYC), summing to 79 s.", "r²SCAN+rVV10+SOC single point with band energies (3 atoms, 36 k-points, bands at 10 k-points, cell with vacuum): 49 s on 4 vCPUs (Intel Xeon).", "r²SCAN+rVV10+SOC single point with band energies (3 atoms, 36 k-points, with a search for the band edges over many further k-points, cell with vacuum): 28 s on 16 vCPUs (Intel Xeon).", "Together these used 35 vCPU-minutes."]}}